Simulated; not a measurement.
{"formula": "Sr3P14", "space_group": "P2_1/c", "property": "lattice thermal conductivity", "of": {"temperature_K": 600}, "method": {"name": "the phonons' Boltzmann equation with three-phonon, four-phonon and isotope scattering, and wave-like tunnelling between branches, on forces from r²SCAN", "program": "The DFT code, phono3py 4.13 and FourPhonon 1.3, with our own scripts for the force constants", "known_error": "In our test of r²SCAN near 300 K on 7 crystals with such strongly damped phonons, it was typically a factor of 1.4 from the measured value, and mostly too low."}, "notes": ["The conductivity is a mean over directions, for the perfect lattice as it is at 0 K, whether or not that survives to this temperature.", "The force constants were fitted to the forces in 70 randomly displaced supercells, with Born charges found by perturbation theory with r²SCAN.", "The strongest bonds set the cubic forces' share, which says little of a loosely held atom.", "The carriers' medians are weighted by the heat that each mode carries, and that of the free path needn't be the product of the other two. These medians follow whichever modes still carry the heat, so more scattering can raise them.", "Branches are counted from the lowest at each wavevector.", "The phonons' mesh has 105 wavevectors, and a listed mode's share of the heat is that of all its equivalent wavevectors together. The modes nearest Γ also stand for the longer waves that the mesh misses, so their shares, and those of the lowest frequencies, depend on the mesh. The four-phonon rates are sampled at random, so the lifetime and share of a mode that is scattered mostly that way can be far off.", "Tunnelling between branches is in the conductivity, and is left out of the shares of the heat and of the medians.", "An element's sites are numbered in the order in which the structure lists them.", "Wavevectors q are in the reciprocal axes of the conventional cell.", "The remaining notes are on the crystal's structure and ground state.", "The gap in r²SCAN is typically 20 to 30% too narrow, by our tests."], "caution": "Some of these results are doubtful; see the notes after them.", "structure": {"cell": {"a": 6.386, "b": 12.804, "c": 11.782, "beta": 122.72}, "sites": [["Sr", "2a", 0, 0, 0], ["Sr", "4e", 0.1954, 0.1578, 0.3872], ["P", "4e", 0.0273, 0.1472, 0.6461], ["P", "4e", 0.2454, 0.2273, 0.1376], ["P", "4e", 0.2526, 0.0021, 0.684], ["P", "4e", 0.2792, 0.0822, 0.859], ["P", "4e", 0.3796, 0.7079, 0.7287], ["P", "4e", 0.3888, 0.6758, 0.5485], ["P", "4e", 0.4266, 0.5516, 0.8186]], "relaxed_in": "r²SCAN", "starting_structure": "a calculated one from the Materials Project"}, "values": {"conductivity_W_per_m_K": 0.4, "conductivity_by_axis_W_per_m_K": {"a": 0.47, "b": 0.34, "c": 0.39}, "principal_conductivities_W_per_m_K": [0.34, 0.38, 0.47], "isotopically_pure_conductivity_W_per_m_K": 0.4, "conductivity_in_100_nm_grains_W_per_m_K": 0.39, "conductivity_by_axis_within_one_100_nm_grain_W_per_m_K": {"a": 0.45, "b": 0.33, "c": 0.38}, "frequency_below_which_heat_is_carried_in_100_nm_grains_cm-1": {"50%": 40, "90%": 101}, "percent_of_heat_by_the_lowest_three_branches_in_100_nm_grains": 52, "lattice_thermal_diffusivity_mm2_per_s": 0.24, "isochoric_heat_capacity_MJ_per_m3_K": 1.67, "heat_carriers": {"median_free_path_nm": 2.6, "median_speed_km_per_s": 1.5, "median_lifetime_ps": 1.8, "percent_of_heat_capacity_that_carries_half_the_heat": 0.85}, "frequency_below_which_heat_is_carried_cm-1": {"50%": 34, "90%": 99}, "percent_of_heat_by_frequency_cm-1": {"0 to 20": 18, "20 to 40": 34, "40 to 60": 16, "60 to 80": 13, "80 to 100": 8, "100 to 120": 5, "120 to 140": 2, "over 140": 4}, "percent_of_heat_by_branch": {"1": 21, "2": 18, "3": 15, "4": 2, "5": 5, "6": 1, "7 to 102": 38}, "modes_that_carry_the_most_heat": [{"branch": 2, "at": "q = (0, 0, 1/5)", "equivalent_wavevectors": 2, "frequency_cm-1": 15, "speed_km_per_s": 2.2, "lifetime_ps": 11, "percent_of_heat": 4.6}, {"branch": 3, "at": "q = (1/7, 0, −1/5)", "equivalent_wavevectors": 2, "frequency_cm-1": 32, "speed_km_per_s": 3.8, "lifetime_ps": 2.9, "percent_of_heat": 4.2}, {"branch": 3, "at": "q = (0, 0, 1/5)", "equivalent_wavevectors": 2, "frequency_cm-1": 22, "speed_km_per_s": 3.1, "lifetime_ps": 5.0, "percent_of_heat": 4.1}, {"branch": 1, "at": "q = (1/7, 0, −1/5)", "equivalent_wavevectors": 2, "frequency_cm-1": 17, "speed_km_per_s": 2.2, "lifetime_ps": 7.7, "percent_of_heat": 3.7}, {"branch": 1, "at": "q = (0, 1/3, 0)", "equivalent_wavevectors": 2, "frequency_cm-1": 19, "speed_km_per_s": 2.1, "lifetime_ps": 5.7, "percent_of_heat": 3.4}, {"branch": 1, "at": "q = (1/7, 0, 0)", "equivalent_wavevectors": 2, "frequency_cm-1": 19, "speed_km_per_s": 2.1, "lifetime_ps": 6.7, "percent_of_heat": 2.8}, {"branch": 1, "at": "q = (0, 0, 1/5)", "equivalent_wavevectors": 2, "frequency_cm-1": 15, "speed_km_per_s": 2.0, "lifetime_ps": 6.4, "percent_of_heat": 2.1}, {"branch": 1, "at": "q = (1/7, 1/3, −1/5)", "equivalent_wavevectors": 4, "frequency_cm-1": 24, "speed_km_per_s": 1.8, "lifetime_ps": 3.6, "percent_of_heat": 2.1}], "heat_capacity_weighted_anharmonic_linewidth_percent_of_frequency": 7.7, "that_linewidth_without_four_phonon_scattering_percent": 4.0, "cubic_forces_at_classical_thermal_displacements_percent_of_harmonic": 24, "four_phonon_percent_of_heat_carrying_phonons_scattering": 20, "tunnelling_percent_of_conductivity": 56}, "ground_state": {"method": "r²SCAN", "program": "dft", "energy_above_hull_meV_per_atom": 3, "magnetic_order": "none"}, "notes_on_the_results": {"notes": ["The direction of the lowest principal value lies along b.", "The conductivity would be 14% higher without four-phonon scattering, and unchanged in the relaxation-time approximation.", "Our own correction for the longest sound waves, which phono3py's mesh samples poorly, gives 7% of the conductivity.", "The grains' walls are taken to scatter every phonon. The conductivity in grains includes 0.22 W/(m K) of tunnelling, which was calculated again with the walls' scattering added to the modes' widths. The values by axis within one grain include tunnelling.", "Tunnelling isn't calculated again for the mean values without four-phonon scattering and with one isotope of each element, but is held at 0.22 W/(m K).", "By the fitted force constants, the lowest optical mode at Γ is 36 cm⁻¹, with 79% of its kinetic energy on Sr (70% on Sr2) and 21% on P; and the lowest mode of the waves that double the cell, at q = (0, 1/2, 0), is 28 cm⁻¹, with 56% of its kinetic energy on P and 44% on Sr (33% on Sr2 and 11% on Sr1). Under 40 cm⁻¹ the fit can be off by tens of cm⁻¹, and can hide a weak instability. A mode can be low because its atoms are heavy, so these shares needn't show which atom is held most loosely.", "At 600 K its phonons are strongly damped. Heat then also shifts their frequencies, which is left out, and can change the value by a third or more.", "A separate calculation of its harmonic spectrum, by frozen waves, found no imaginary mode at its own wavevectors."]}, "run_times": {"this_property": ["Drawing of randomly displaced supercells: 3 s on 4 vCPUs (AMD EPYC).", "r²SCAN single point, 63 runs: from 29 s (102 atoms, 3 k-points) to 4.7 min (170 atoms, 3 k-points) on 4 vCPUs, summing to 88 min.", "r²SCAN single point, 6 runs (170 atoms): from 30 s (2 k-points) to 81 s (2×2×2 k-mesh) on 16 vCPUs (AMD EPYC), summing to 5.1 min.", "r²SCAN single point, 5 runs (170 atoms, 4 k-points): 3 to 4 s each on one H100 GPU, summing to 17 s.", "r²SCAN DFPT permittivity and Born charges with their ground state (34 atoms, 24 k-points, further k-points of its own for the field's response): 2.6 min on 16 vCPUs (AMD EPYC).", "phono3py and FourPhonon, phonon Boltzmann transport with three-phonon scattering and randomly sampled four-phonon processes, after a fit of force constants to given forces (34 atoms, 105 three-phonon q-points): 6.9 min on 16 vCPUs (Intel Xeon).", "Together these used 9.8 vCPU-hours and 17 s of an H100."]}}